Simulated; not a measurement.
{"formula": "Ta3Nb", "space_group": "P4/mmm", "property": "optical response and colour of a metal", "method": {"name": "r²SCAN", "program": "dft", "known_error": "In our tests on 21 metals, its reflectance near 633 nm missed the measured one by 4 percentage points in the median, but by 19 to 28 in copper, TiN and AuAl₂, and in an earlier test by 38 in VN."}, "notes": ["The spectrum is that of independent particles, without local fields or spin–orbit coupling. The free electrons' damping isn't calculated, but taken as 0.1 eV. The transitions between bands are smeared by 0.1 eV, and their lifetimes, which would smooth peaks and dips, are left out.", "A reflectance is a flat surface's at normal incidence, and the colour is that of its mirror reflection in daylight. They and ε are means over polarisations. The film is free-standing and has that mean ε, and the sunlight is AM1.5G. The sphere is far smaller than the wavelength, and a value for a range is a mean over photon energy. The dip is the lowest clear local minimum from 390 to 750 nm, and its place is only rough.", "The lowest plasmon is taken as the first energy at which ε₁ rises through zero with an ε₂ under 2, or under 5 if that zero is sharp. The strongest peak of energy loss can lie far higher. Over 8 eV ε₁ often grazes zero, so the plasmon can be many eV wide, and another zero could have counted. Its energy hasn't been tested against measurement."], "values": {"unscreened_plasma_energy_of_free_electrons_eV": 8.63, "least_unscreened_plasma_energy_over_polarisations_eV": 8.57, "polarisation_of_plasmon_and_onset": "none, as they are those of the mean ε", "lowest_plasmon_eV": 21.82, "interband_onset_eV": null, "reflectance_percent": {"450 nm": 45, "550 nm": 39, "633 nm": 51, "650 nm": 56}, "permittivity_at_633_nm": {"ε1": -3.7, "ε2": 7.9}, "dip_in_reflectance": {"wavelength_nm": 560, "reflectance_percent": 38}, "interband_ε2": {"0.5 eV": 12, "0.75 eV": 5.9, "1 eV": 6.4, "1.25 eV": 7.9, "1.5 eV": 7.9, "2 eV": 7.1, "3 eV": 17, "5 eV": 17}, "plasmonic_quality_−ε1/ε2_at_633_nm": 0.46, "colour_CIELAB": {"L*": 70, "a*": 8, "b*": -4, "C*": 9}, "sunlight_absorbed_by_an_opaque_piece_percent": 32, "daylight_through_a_10_nm_film_percent": 40, "width_of_hyperbolic_range_eV": 0.0, "absorption_of_a_small_sphere_in_water_um2_per_um3": {"400 to 700 nm": 18, "700 to 1350 nm": 3.9}, "mean_interband_ε2_from_800_to_2500_nm": 7.3}, "structure": {"cell": {"a": 4.674, "c": 3.304}, "sites": [["Ta", "1a", 0, 0, 0], ["Ta", "2e", 0, 0.5, 0.5], ["Nb", "1c", 0.5, 0.5, 0]], "relaxed_in": "r²SCAN", "starting_structure": "a calculated one from the Alexandria database"}, "ground_state": {"method": "r²SCAN", "program": "dft", "energy_above_hull_meV_per_atom": 9, "magnetic_order": "none"}, "notes_on_the_results": {"notes": ["The free electrons' plasma energy is 8.63 eV (8.6 across c and 8.7 along c). The mean ε₁ first rises through zero at 2.10 eV, but with an ε₂ of 8.7 that is too damped to count as a plasmon. The lowest zero that is sharp, or has little loss, is the plasmon at 21.82 eV.", "Up to 8 eV, the mean ε₂ of the transitions between bands has local peaks of 17 at 3.2 eV and 23 at 5.5 eV. It is already over 1 at 0.3 eV, the lowest energy that is looked at, so no onset is given. A clear window, in which it stays under 1 just above the plasmon, is looked for only where the plasmon lies under 5 eV.", "Between 0.5 and 5 eV, a small sphere of it in water absorbs with its most prominent peak at 1.96 eV, where its cross-section for each volume is 27 μm² per μm³ and ε is −3.5 + 7.9i for the polarisation that absorbs most. The sphere's plasmon needs ε₁ near −3.5 and a small ε₂.", "From 5.34 eV to 5.44 eV, ε₁ is negative for one polarisation and positive for another. But to count as hyperbolic it has to be larger in size than ε₂ in both, and no such range is 0.05 eV wide. Within that stretch it comes nearest at 5.38 eV, where ε is −1.4 + 23i across c and 1.2 + 20i along c."]}, "run_times": {"this_property": ["r²SCAN single point with independent-particle optics (4 atoms, 784 k-points, 392-point k-mesh for the optics, 70 bands, k·p interpolation between the k-points): 44 s on 4 vCPUs (AMD EPYC)."]}}